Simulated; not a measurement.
{"formula": "Ta4MoRh", "space_group": "P4/mmm", "property": "optical response and colour of a metal", "method": {"name": "r²SCAN", "program": "dft", "known_error": "In our tests on 21 metals, its reflectance near 633 nm missed the measured one by 4 percentage points in the median, but by 19 to 28 in copper, TiN and AuAl₂, and in an earlier test by 38 in VN."}, "notes": ["The spectrum is that of independent particles, without local fields or spin–orbit coupling. The free electrons' damping isn't calculated, but taken as 0.1 eV. The transitions between bands are smeared by 0.1 eV, and their lifetimes, which would smooth peaks and dips, are left out.", "A reflectance is a flat surface's at normal incidence, and the colour is that of its mirror reflection in daylight. They and ε are means over polarisations. The film is free-standing and has that mean ε, and the sunlight is AM1.5G. The sphere is far smaller than the wavelength, and a value for a range is a mean over photon energy.", "The lowest plasmon is taken as the first energy at which ε₁ rises through zero with an ε₂ under 2, or under 5 if that zero is sharp. The strongest peak of energy loss can lie far higher. Over 8 eV ε₁ often grazes zero, so the plasmon can be many eV wide, and another zero could have counted. Its energy hasn't been tested against measurement."], "values": {"unscreened_plasma_energy_of_free_electrons_eV": 5.24, "least_unscreened_plasma_energy_over_polarisations_eV": 4.14, "polarisation_of_plasmon_and_onset": "across c", "lowest_plasmon_eV": 21.97, "interband_onset_eV": null, "reflectance_percent": {"450 nm": 54, "550 nm": 60, "633 nm": 64, "650 nm": 64}, "permittivity_at_633_nm": {"ε1": -7.0, "ε2": 28}, "interband_ε2": {"0.5 eV": 67, "0.75 eV": 59, "1 eV": 46, "1.25 eV": 44, "1.5 eV": 37, "2 eV": 27, "3 eV": 18, "5 eV": 14}, "plasmonic_quality_−ε1/ε2_at_633_nm": 0.25, "colour_CIELAB": {"L*": 82, "a*": 1, "b*": 6, "C*": 6}, "sunlight_absorbed_by_an_opaque_piece_percent": 36, "daylight_through_a_10_nm_film_percent": 18, "width_of_hyperbolic_range_eV": 0.0, "absorption_of_a_small_sphere_in_water_um2_per_um3": {"400 to 700 nm": 12, "700 to 1350 nm": 3.5}, "mean_interband_ε2_from_800_to_2500_nm": 49}, "structure": {"cell": {"a": 3.219, "c": 9.746}, "sites": [["Ta", "2g", 0, 0, 0.3387], ["Ta", "2h", 0.5, 0.5, 0.1628], ["Mo", "1a", 0, 0, 0], ["Rh", "1d", 0.5, 0.5, 0.5]], "relaxed_in": "r²SCAN", "starting_structure": "a calculated one from the Alexandria database"}, "ground_state": {"method": "r²SCAN", "program": "dft", "energy_above_hull_meV_per_atom": 47, "magnetic_order": "none"}, "notes_on_the_results": {"notes": ["The free electrons' plasma energy is 5.24 eV (5.7 across c and 4.1 along c). The plasmon is given for light polarised across c, where the crystal conducts best. That polarisation's ε₁ first rises through zero at 2.73 eV, but with an ε₂ of 19 that is too damped to count as a plasmon. The lowest zero that is sharp, or has little loss, is the plasmon at 21.97 eV.", "For light polarised across c, the ε₂ of the transitions between bands is already over 1 at 0.3 eV, the lowest energy that is looked at, so no onset is given. A clear window, in which it stays under 1 just above the plasmon, is looked for only where the plasmon lies under 5 eV.", "The absorption of a small sphere of it in water has no strong, clear peak between 0.5 and 5 eV, but rises to 37 μm² per μm³ by 5 eV. The sphere's plasmon needs ε₁ near −3.5 and a small ε₂.", "From 3.74 eV to 4.43 eV, ε₁ is negative for one polarisation and positive for another, and that is the widest of several such stretches. But to count as hyperbolic it has to be larger in size than ε₂ in both, and no such range is 0.05 eV wide. Within that stretch it comes nearest at 4.20 eV, where ε is −3.1 + 15i across c and 1.5 + 16i along c."]}, "run_times": {"this_property": ["r²SCAN single point with independent-particle optics (6 atoms, 588 k-points, 147-point k-mesh for the optics, 104 bands, k·p interpolation between the k-points): 41 s on 4 vCPUs (AMD EPYC)."]}}